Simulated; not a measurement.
{"material": "amorphous SiO₂/largely crystalline HfO₂ with an oxide layer of Ce", "family": "dipole layers between amorphous silica and largely crystalline hafnia", "design": {"dopant": "Ce", "codopant": null, "share": 50}, "added_cations_1e14_per_cm2": {"Ce": 7.26}, "method": "Learned potentials made this structure. NEP89 quenched the two films, and PET-MAD relaxed them, and then, with every mass set to 25 u, melted the middle of the stack at 5000 K, held it at 3200 K for 4.5 ps, cooled it to 1400 K in 9 ps and then to 100 K, and relaxed it. r²SCAN at 500 eV (PAW, Γ point, dipole correction) then relaxed it for up to 12 steps, towards 0.12 eV/Å. Atoms tagged 0 stayed where the potentials put them, and those tagged 2 moved as one body. The undoped stacks' and crystalline oxides' values were calculated beforehand in the DFT code, with the same PAW files. A threshold shift is the vacuum step of a blank, which is the same stack with a layer of HfO₂, less this stack's.", "check_against_measurements": "This method missed its check: for six elements, differences between mean shifts were 0.32 V off, where 0.25 was allowed and predicting no change gives 0.44. That supports a large change's direction, and not its size. The other quantities are unchecked. No measured shift was compared for Ce.", "limits": "There is no silicon channel, gate metal or fixed charge, and the layer was put at the interface by hand. The potentials have no explicit long-range electrostatics. PET-MAD's energies favour large dipoles more than r²SCAN's do, so it probably exaggerates differences between layers. The slab's free faces can set its gap. The melt's height is fixed by an assumed volume for each oxide, which the added thickness mostly repeats.", "note": "This is one small glass. Its step scatters from glass to glass by 0.6 to 1.2 V, depending on the layer, so only the mean of many is a prediction. A state's shares are as the DFT code divides it among the atoms, and another division would give other shares.", "zero_of_the_shifts": "The blank only adds HfO₂ to HfO₂, which should shift nothing, yet its vacuum step lies 0.26 ± 0.05 V from that of the stack with no layer, for an unknown cause. So the zero of these shifts is unsure by about that much, and those from the blank were mostly more negative than the measured ones.", "threshold_shift_of_all_cells_V": {"mean": -0.481, "standard_error": 0.057, "cells": 124, "mean_from_the_stack_with_no_layer": -0.22}, "r2SCAN": {"vacuum_step_hafnia_less_silica_eV": -0.861, "slab_gap_eV": 1.199, "highest_filled_state_shares": {"Si": 0.0, "O": 0.96, "Hf": 0.04, "Ce": 0.0}, "lowest_empty_state_shares": {"Si": 0.0, "O": 0.04, "Hf": 0.0, "Ce": 0.95}, "threshold_shift_V": -0.991, "largest_force_left_eV_per_angstrom": 0.11, "dopants": {"Ce": {"effective_coordination_number": 5.08, "oxygen_bond_angstrom": 2.245, "share_of_its_oxygens_on_Si": 0.37, "share_of_its_oxygens_on_Hf": 0.74}}, "Si_O_Si_bridges": 41, "oxygens_on_one_Si": 14, "O_O_bonds": 0}, "structure_from_the_learned_potentials": {"cell_angstrom": [10.5, 10.5, 29.0], "elements": "Si Si Si O O O O O Si O O O O O O O O O Si O Si O O O Si O O O O O Si O Si O O Si Si O Si Si Si O O O Si O O O Si O O Si O Si Si O O O O O O O O Si O O O Si Si O Si Si Hf O O Hf Hf O Hf O O O O O O Hf O Hf O Hf Hf O O Hf Hf O O O O Hf O O Hf O O O O Hf Hf Hf O Hf O O O O O Hf O O O O O Hf O Hf Hf O Hf O O O Hf O Hf O O O O O Hf O O O Ce O O Ce O O Ce Ce O Ce O Ce Ce O O O O O O O O Ce O O", "tags": "101000110010010110110100101010110101100011110110011011010001100101011000122122212221121222221212122211121121112211112121112121221111222221211121111111111111111111111111", "positions_angstrom": [[5.021, 8.157, 11.243], [5.356, 6.507, 5.676], [5.68, 1.42, 8.947], [4.18, 5.397, 5.514], [1.628, 4.806, 5.443], [1.114, 8.47, 7.61], [5.463, 2.175, 10.366], [3.881, 0.907, 11.762], [8.049, 5.33, 5.887], [6.78, 2.412, 8.34], [1.576, 1.002, 12.651], [6.089, 2.103, 5.823], [2.906, 4.525, 7.739], [2.433, 3.222, 11.39], [0.042, 10.028, 5.811], [9.616, 1.906, 12.944], [5.691, 6.743, 11.717], [6.75, 5.894, 5.082], [3.054, 5.566, 9.003], [6.056, 9.363, 11.686], [1.043, 8.726, 6.017], [5.328, 8.097, 9.636], [2.514, 9.02, 5.458], [9.442, 9.755, 8.143], [0.601, 1.795, 9.282], [4.476, 9.098, 7.362], [8.28, 8.732, 10.548], [7.927, 3.803, 6.396], [3.612, 8.473, 11.852], [8.487, 1.21, 6.592], [1.262, 4.193, 10.783], [1.955, 1.162, 9.908], [0.017, 8.71, 8.767], [6.517, 2.43, 17.823], [3.513, 2.834, 5.802], [2.486, 1.579, 11.409], [8.982, 1.697, 11.473], [0.571, 7.324, 5.357], [4.574, 1.642, 6.175], [4.758, 7.742, 8.196], [6.439, 2.752, 11.526], [9.892, 1.275, 10.23], [6.433, 10.498, 9.282], [8.049, 2.996, 11.117], [0.358, 5.767, 5.796], [0.597, 3.385, 9.532], [0.419, 9.118, 10.282], [5.62, 6.753, 7.258], [9.351, 6.058, 8.322], [1.794, 5.527, 10.026], [8.817, 5.193, 9.59], [4.083, 9.208, 5.781], [4.277, 5.224, 10.05], [10.497, 2.012, 16.71], [9.804, 0.37, 7.015], [9.721, 7.396, 9.028], [4.896, 7.964, 5.056], [0.142, 5.61, 7.417], [4.504, 1.344, 7.78], [6.465, 2.016, 12.939], [3.151, 6.606, 15.622], [0.369, 1.413, 7.719], [4.37, 0.25, 5.357], [4.836, 5.343, 11.581], [9.456, 5.36, 5.061], [8.66, 4.624, 13.815], [3.315, 7.041, 8.362], [9.759, 8.58, 11.324], [7.168, 9.891, 10.597], [8.207, 6.273, 7.208], [3.06, 4.377, 6.115], [7.349, 2.369, 6.804], [0.226, 0.178, 13.911], [9.71, 5.252, 23.888], [6.213, 8.058, 23.943], [8.618, 6.724, 15.194], [0.963, 9.21, 23.512], [9.712, 0.002, 23.889], [7.96, 3.959, 23.516], [10.148, 8.213, 15.89], [0.962, 7.74, 22.121], [0.96, 5.215, 21.93], [2.71, 5.252, 23.883], [2.875, 4.031, 19.294], [7.897, 7.295, 13.515], [2.712, 1.376, 22.413], [9.952, 3.176, 15.692], [7.964, 9.209, 23.516], [6.208, 2.809, 23.944], [6.211, 1.373, 22.418], [0.961, 3.96, 23.511], [7.959, 2.488, 22.13], [8.854, 0.23, 14.82], [2.712, 6.626, 22.413], [6.513, 6.297, 18.101], [4.47, 10.465, 21.931], [9.746, 9.456, 12.662], [2.712, 8.062, 23.939], [4.467, 5.216, 21.932], [4.462, 3.959, 23.514], [2.638, 7.058, 20.256], [9.508, 6.803, 20.4], [0.955, 3.15, 19.926], [7.962, 7.739, 22.127], [6.339, 7.518, 20.222], [5.873, 3.611, 14.956], [7.961, 5.212, 21.933], [1.691, 8.036, 15.965], [7.865, 1.654, 19.124], [2.65, 0.414, 18.508], [4.464, 7.74, 22.125], [9.709, 1.373, 22.416], [2.364, 1.57, 20.186], [9.681, 2.137, 20.121], [0.503, 4.916, 19.08], [6.256, 1.721, 20.327], [7.961, 10.463, 21.934], [5.029, 2.172, 16.186], [6.211, 5.25, 23.89], [4.288, 4.192, 16.862], [6.552, 1.034, 15.48], [1.979, 4.011, 15.183], [0.96, 10.465, 21.929], [0.758, 6.952, 19.436], [9.715, 8.061, 23.939], [8.291, 8.398, 20.006], [4.465, 9.21, 23.514], [0.959, 2.488, 22.122], [0.296, 4.314, 14.143], [7.672, 8.522, 15.849], [2.058, 9.458, 17.255], [6.248, 4.764, 19.272], [6.213, 6.623, 22.417], [4.462, 2.49, 22.124], [9.711, 6.624, 22.415], [6.212, 10.5, 23.892], [2.713, 0.002, 23.882], [3.847, 1.119, 14.98], [2.71, 2.812, 23.937], [3.963, 5.2, 12.905], [4.378, 7.984, 19.814], [0.637, 0.828, 15.846], [9.712, 2.811, 23.941], [1.69, 9.266, 14.315], [4.751, 5.464, 14.965], [1.064, 2.443, 17.886], [7.013, 5.877, 16.186], [9.139, 9.582, 17.107], [3.968, 9.769, 19.312], [6.121, 4.339, 11.678], [7.154, 9.515, 14.029], [8.47, 5.55, 11.704], [7.87, 10.177, 19.008], [7.81, 2.492, 14.649], [7.858, 0.531, 11.491], [4.854, 3.212, 19.439], [2.193, 4.708, 17.199], [3.923, 1.667, 17.817], [4.746, 7.122, 18.088], [9.914, 7.026, 11.693], [10.224, 8.779, 19.029], [5.244, 8.922, 14.336], [0.274, 4.49, 12.036], [1.37, 6.782, 17.567], [9.144, 1.451, 17.426], [3.632, 10.154, 13.492], [0.088, 6.032, 14.946], [8.069, 7.537, 18.237]]}, "structure_after_r2SCAN": {"cell_angstrom": [10.5, 10.5, 29.0], "elements": "Si Si Si O O O O O Si O O O O O O O O O Si O Si O O O Si O O O O O Si O Si O O Si Si O Si Si Si O O O Si O O O Si O O Si O Si Si O O O O O O O O Si O O O Si Si O Si Si Hf O O Hf Hf O Hf O O O O O O Hf O Hf O Hf Hf O O Hf Hf O O O O Hf O O Hf O O O O Hf Hf Hf O Hf O O O O O Hf O O O O O Hf O Hf Hf O Hf O O O Hf O Hf O O O O O Hf O O O Ce O O Ce O O Ce Ce O Ce O Ce Ce O O O O O O O O Ce O O", "tags": "101000110010010110110100101010110101100011110110011011010001100101011000122122212221121222221212122211121121112211112121112121221111222221211121111111111111111111111111", "positions_angstrom": [[4.95, 8.137, 11.169], [5.356, 6.507, 5.676], [5.66, 1.427, 8.929], [4.18, 5.397, 5.514], [1.628, 4.806, 5.443], [1.114, 8.47, 7.61], [5.342, 2.16, 10.332], [3.706, 0.969, 11.9], [8.049, 5.33, 5.887], [6.78, 2.412, 8.34], [1.322, 0.879, 12.58], [6.089, 2.103, 5.823], [2.906, 4.525, 7.739], [2.192, 3.224, 11.488], [0.042, 10.028, 5.811], [9.459, 1.998, 12.96], [5.571, 6.719, 11.699], [6.75, 5.894, 5.082], [2.996, 5.569, 8.998], [5.959, 9.36, 11.631], [1.043, 8.726, 6.017], [5.402, 8.054, 9.604], [2.514, 9.02, 5.458], [9.442, 9.755, 8.143], [0.551, 1.841, 9.272], [4.476, 9.098, 7.362], [8.172, 8.693, 10.488], [7.927, 3.803, 6.396], [3.475, 8.435, 11.599], [8.487, 1.21, 6.592], [1.109, 4.226, 10.764], [1.882, 1.194, 9.926], [0.017, 8.71, 8.767], [5.996, 2.248, 17.64], [3.513, 2.834, 5.802], [2.31, 1.585, 11.465], [8.856, 1.764, 11.459], [0.571, 7.324, 5.357], [4.574, 1.642, 6.175], [4.758, 7.742, 8.196], [6.275, 2.738, 11.518], [9.819, 1.4, 10.237], [6.388, 10.498, 9.248], [7.87, 3.024, 11.104], [0.358, 5.767, 5.796], [0.565, 3.44, 9.445], [0.339, 9.123, 10.306], [5.62, 6.753, 7.258], [9.351, 6.058, 8.322], [1.734, 5.548, 10.037], [8.759, 5.198, 9.565], [4.083, 9.208, 5.781], [4.208, 5.181, 10.031], [9.968, 1.844, 16.644], [9.804, 0.37, 7.015], [9.736, 7.387, 9.031], [4.896, 7.964, 5.056], [0.142, 5.61, 7.417], [4.504, 1.344, 7.78], [6.318, 1.922, 12.881], [2.606, 6.359, 15.499], [0.369, 1.413, 7.719], [4.37, 0.25, 5.357], [4.68, 5.343, 11.576], [9.456, 5.36, 5.061], [8.28, 4.582, 13.776], [3.315, 7.041, 8.362], [9.638, 8.544, 11.284], [7.101, 9.888, 10.564], [8.207, 6.273, 7.208], [3.06, 4.377, 6.115], [7.349, 2.369, 6.804], [-0.057, 0.131, 13.862], [9.077, 4.994, 23.704], [5.58, 7.801, 23.759], [8.246, 6.496, 15.067], [0.331, 8.952, 23.328], [9.079, -0.256, 23.705], [7.328, 3.701, 23.333], [9.666, 8.007, 15.699], [0.329, 7.482, 21.938], [0.327, 4.958, 21.746], [2.078, 4.994, 23.7], [2.26, 3.855, 19.135], [7.69, 7.18, 13.376], [2.079, 1.118, 22.23], [9.478, 3.072, 15.691], [7.331, 8.951, 23.333], [5.576, 2.551, 23.76], [5.578, 1.115, 22.235], [0.328, 3.702, 23.328], [7.326, 2.23, 21.946], [8.476, 0.202, 14.677], [2.08, 6.368, 22.23], [5.986, 6.103, 17.988], [3.837, 10.207, 21.747], [9.515, 9.408, 12.62], [2.08, 7.804, 23.755], [3.834, 4.958, 21.748], [3.829, 3.702, 23.33], [2.04, 6.808, 20.082], [8.869, 6.592, 20.227], [0.348, 2.978, 19.818], [7.33, 7.481, 21.944], [5.732, 7.293, 20.025], [5.364, 3.4, 14.855], [7.328, 4.955, 21.75], [1.169, 7.807, 15.828], [7.276, 1.462, 18.975], [2.065, 0.242, 18.339], [3.832, 7.482, 21.942], [9.077, 1.116, 22.233], [1.772, 1.354, 20.034], [9.071, 1.955, 19.963], [-0.136, 4.714, 18.918], [5.633, 1.491, 20.137], [7.328, 10.206, 21.75], [4.505, 1.966, 16.084], [5.578, 4.992, 23.707], [3.738, 4.009, 16.724], [6.073, 0.826, 15.369], [1.513, 3.657, 15.045], [0.327, 10.207, 21.746], [0.151, 6.722, 19.308], [9.082, 7.803, 23.756], [7.666, 8.211, 19.889], [3.833, 8.952, 23.331], [0.327, 2.231, 21.939], [-0.12, 4.067, 14.014], [7.256, 8.332, 15.739], [1.37, 9.237, 17.164], [5.695, 4.539, 19.117], [5.58, 6.365, 22.234], [3.83, 2.232, 21.94], [9.078, 6.367, 22.232], [5.579, 10.242, 23.709], [2.08, -0.256, 23.698], [3.355, 0.832, 14.968], [2.077, 2.554, 23.754], [3.723, 5.26, 12.841], [3.762, 7.74, 19.614], [0.227, 0.717, 15.802], [9.079, 2.553, 23.757], [1.32, 9.134, 14.257], [4.341, 5.322, 14.954], [0.51, 2.26, 17.828], [6.539, 5.698, 16.058], [8.686, 9.347, 17.057], [3.345, 9.518, 19.104], [5.913, 4.298, 11.762], [6.839, 9.413, 13.964], [8.257, 5.582, 11.646], [7.319, 9.984, 18.847], [7.362, 2.368, 14.729], [7.8, 0.536, 11.434], [4.239, 3.032, 19.35], [1.599, 4.509, 17.033], [3.391, 1.498, 17.733], [4.192, 6.874, 17.891], [9.785, 6.992, 11.662], [9.646, 8.575, 18.931], [4.922, 8.718, 14.131], [0.011, 4.479, 11.944], [0.831, 6.577, 17.462], [8.603, 1.246, 17.29], [3.274, 9.932, 13.374], [-0.247, 5.766, 14.953], [7.514, 7.373, 18.101]]}, "run_times": ["melt and quench of 2 cells with the learned potential PET-MAD, 64 runs (168 atoms): 2,114 to 5,692 s each on 4 vCPUs (AMD EPYC, Intel Xeon).", "r²SCAN relaxation, 128 runs (168 atoms): 595 to 18,327 s each on 16 vCPUs (AMD EPYC, Intel Xeon).", "HSE06 single point, 4 runs (168 atoms): 548 to 1,435 s each on 16 vCPUs (AMD EPYC, Intel Xeon)."]}